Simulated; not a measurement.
{"formula": "La3NiRh2InSn2", "space_group": "Amm2", "property": "orbital make-up of the electronic states", "method": {"name": "r²SCAN, with Löwdin's projections of the states", "program": "our DFT code", "known_error": "In our tests on 61 crystals, our DFT code and VASP agreed within 0.05 eV on a centre and 1 point on a share nine times in ten, but another choice of orbitals often changes a share by 10 to 60% of itself, and typically moves a centre by 0.1 eV, or by 0.3 for an early metal's d and 0.7 for a metal's p."}, "notes": ["Our DFT code projects the states on free atoms' orbitals, made orthogonal by Löwdin's method, and our own script averages over energy, so counts and shares are approximate.", "A shell's centre is the mean energy of the middle 80% of its filled states, over all its element's atoms, and its marks are the means around their 10% and 90% points. Its count includes its share of the bonds, so a formally empty shell has one too.", "Energies are from the Fermi level, and states are counted down to −12 eV, or −17 for La 5d, In 5s, In 5p, Sn 5s and Sn 5p. A shell may have gaps between its marks, so its centre is a mean and needn't be a level. Weight in a distant band can pull a mark far out, and the centre too.", "Densities of states are of both spins, and are converged to about 5%, except beside narrow peaks and in dips. Those at the Fermi level are averaged over about 0.1 eV, so beside a steep edge they take in its tail.", "The rest of the states lies in shells that aren't named, such as most elements' outer s, or in no orbital, as between the atoms. Most metals' empty p shells aren't projected on, so their neighbours' counts and shares take in part of that weight.", "The d shell of La is wide enough to take in part of the neighbours' states, so its weight in the filled states and at the Fermi level can be too high.", "The f shell of La is empty in the free atom, so its count is mixed in from other states, and its weight in the filled states and at the Fermi level depends much on the projection.", "These states are calculated without spin–orbit coupling, which would split In 5p and Sn 5p."], "values": {"filled_shells": {"La 5d": {"electrons_per_atom": 2.2, "centre_eV": -2.31, "lower_mark_eV": -5.7, "upper_mark_eV": -0.4}, "La 4f": {"electrons_per_atom": 0.2, "centre_eV": -1.55, "lower_mark_eV": -3.2, "upper_mark_eV": -0.3}, "Ni 3d": {"electrons_per_atom": 8.9, "centre_eV": -1.67, "lower_mark_eV": -2.5, "upper_mark_eV": -0.9}, "Rh 4d": {"electrons_per_atom": 8.4, "centre_eV": -2.14, "lower_mark_eV": -3.1, "upper_mark_eV": -1.1}, "In 5s": {"electrons_per_atom": 1.2, "centre_eV": -5.46, "lower_mark_eV": -7.7, "upper_mark_eV": -2.1}, "In 5p": {"electrons_per_atom": 2.1, "centre_eV": -2.31, "lower_mark_eV": -7.2, "upper_mark_eV": -0.4}, "Sn 5s": {"electrons_per_atom": 1.3, "centre_eV": -7.54, "lower_mark_eV": -9.1, "upper_mark_eV": -3.7}, "Sn 5p": {"electrons_per_atom": 2.8, "centre_eV": -2.64, "lower_mark_eV": -5.7, "upper_mark_eV": -0.5}}, "states_at_the_fermi_level_per_eV_per_atom": 0.7, "mean_states_per_eV_per_atom_in_ranges_from_the_fermi_level": {"−1.5 to 0 eV": 0.75, "−0.3 to 0 eV": 0.62, "0 to 0.3 eV": 0.58, "0 to 1.5 eV": 0.51}, "shares_at_the_fermi_level_percent": {"La 5d": 34, "Sn 5p": 16, "Rh 4d": 14, "In 5p": 11, "Ni 3d": 10, "La 4f": 5, "Sn 5s": 1, "In 5s": 1, "the rest": 8}, "states_at_the_fermi_level_per_eV_per_atom_of_its_element": {"La 5d": 0.73, "La 4f": 0.099, "Ni 3d": 0.64, "Rh 4d": 0.46, "In 5s": 0.035, "In 5p": 0.69, "Sn 5s": 0.029, "Sn 5p": 0.52}}, "structure": {"cell": {"a": 4.174, "b": 12.989, "c": 7.541}, "sites": [["La", "2a", 0, 0, 0], ["La", "4d", 0, 0.2089, 0.3763], ["Ni", "2a", 0, 0, 0.594], ["Rh", "4e", 0.5, 0.1688, 0.0783], ["In", "2b", 0.5, 0, 0.3439], ["Sn", "4e", 0.5, 0.119, 0.7017]], "relaxed_in": "r²SCAN", "starting_structure": "a calculated one from the Open Quantum Materials Database"}, "ground_state": {"method": "r²SCAN", "program": "our DFT code", "energy_above_hull_meV_per_atom": 2, "magnetic_order": "none"}, "notes_on_the_results": {"notes": ["Within 1.5 eV of the Fermi level the density of states, per eV and atom and averaged over about 0.1 eV, is highest (1.31) at the lower end of that range. Within 1.5 eV of the Fermi level it is lowest (0.27) at +0.75 eV."]}, "run_times": {"this_property": ["Our DFT code, r²SCAN single point with density of states (9 atoms, 324 k-points, 1,600-point k-mesh for the density of states): 52 s on 16 vCPUs (AMD EPYC)."]}}